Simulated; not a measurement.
{"formula": "SnO", "space_group": "P4/nmm", "property": "a dopant's or impurity's charge states, levels and formation energy", "of": {"defect": "interstitial Co"}, "series": ["Guests between the atoms in SnO (P4/nmm)", "Co between the atoms in different crystals"], "results": {"r²SCAN+rVV10": {"method": {"name": "r²SCAN+rVV10 supercell at one k-point, searched from several starting structures in PBEsol, corrected for its size, and set against HSE06's band edges, with the energies of the states that are stable or nearly so from a larger supercell of 100 atoms at four k-points", "program": "VASP 6.6.1 for the supercells and the alignment of the band edges, and our DFT code for the host's permittivities, gap in HSE06 and competing phases, with our own scripts for the search, the relaxations and the size correction", "known_error": "As it's run here, against 10 measured levels of interstitials (all in Si or Ge), this method was 0.08 eV off on average, or 7% of the gap (18% at worst), where guessing mid-gap is 27% off. Any that it didn't find in the gap (2) count as at its edge. That passed our mark. For impurities of all sorts it missed our pass mark in Ge, since it lacked over a fifth of the levels and it often mistook the change from one guest to another: 29 levels were 24% of the gap off on average, and mostly too high. The tests of the method as it's run here weren't blind: the calculation, and our rules for which values count, were refined after results on those cases had been seen, though nothing was fitted to them. Formation energies were checked only for 8 interstitial 3d metals in Si, and were 0.43 eV (16%) from measured ones on average, and mostly too low.", "formation_energies": "They are VASP's, all lowered by 0.06 eV, which is our DFT code's difference from it on single points at a charge of +1, each with its own elements. That is because VASP's PAW files here are lighter."}, "values": {"host_band_gap_in_HSE06_eV": 0.27, "stable_charges": [1, 0], "further_charges_may_be_stable": true, "transition_levels": [{"charges": "+1/0", "above_valence_band_eV": null, "below_conduction_band_eV": null}], "formation_energy_with_fermi_level_at_valence_band_top_eV": {"+2": 2.37, "+1": 2.04, "0": null}, "formation_energy_with_fermi_level_in_mid_gap_eV": 2.18, "growth_for_these_energies": {"favours_the_defect": "most", "chemical_potentials_from_elements_at_0_K_eV": {"Co": 0.0}, "in_equilibrium_with": ["elemental Co"]}, "unpaired_electrons": {"+1": 2}}, "bader_charges": {"method": "Bader's partition of r²SCAN+rVV10's density in our DFT code, on VASP's structures and spins, in units of e. They are usually much smaller than formal charges.", "by_the_cell's_charge": {"+1": {"guest": 0.13, "nearest_neighbours": [{"element": "O", "count": 1, "mean_charge": -1.3, "in_the_perfect_crystal": -1.33}]}}}, "second_code": {"method": "Our DFT code repeated the stable states in r²SCAN+rVV10 as single points on VASP's structures and spins, with its own PAW files and its own energies of the elements. It then searched each for a lower electronic state, with the spin free and the atoms held. The structures, the band edges, any change in a larger supercell and any hydrogen-like estimate are taken from the first calculation, so those aren't checked.", "formation_energy_from_the_elements_in_mid_gap": {"VASP_eV": 2.24, "dft_eV": 2.18, "difference_as_percent": -2.8}, "search_by_charge": {"+1": "It found no state more than 0.05 eV lower."}}}, "HSE06": {"method": {"name": "HSE06 supercell at one k-point, with the atoms relaxed from where r²SCAN+rVV10 left them after a search in PBEsol, and also from where the other hybrid did, and corrected for its size, with r²SCAN+rVV10's changes of energy in a larger supercell of 100 atoms at four k-points", "program": "Our DFT code, after the semilocal runs in VASP 6.6.1, with our own scripts for the search, the relaxations and the size correction", "known_error": "As it's run here, against 9 measured levels of interstitials (all in Si or Ge), this method was 0.13 eV off on average, or 12% of the gap (28% at worst), where guessing mid-gap is 26% off. Any that it didn't find in the gap (2) count as at its edge. That missed our pass mark, since it lacked over a fifth of the levels. It gave no value for 1 more. For impurities of all sorts it missed our pass mark in Ge, since it lacked over a fifth of the levels and it often mistook the change from one guest to another: 30 levels were 24% of the gap off on average, and mostly too high. The tests of the method as it's run here weren't blind: the calculation, and our rules for which values count, were refined after results on those cases had been seen, though nothing was fitted to them."}, "values": {"host_band_gap_eV": 0.33, "stable_charges": [1, 0], "further_charges_may_be_stable": true, "transition_levels": [{"charges": "+1/0", "above_valence_band_eV": null, "below_conduction_band_eV": null}]}}, "DD-RSH-CAM": {"method": {"name": "DD-RSH-CAM supercell at one k-point, with the atoms relaxed from where r²SCAN+rVV10 left them after a search in PBEsol, and also from where the other hybrid did, and corrected for its size, with r²SCAN+rVV10's changes of energy in a larger supercell of 100 atoms at four k-points", "program": "Our DFT code, after the semilocal runs in VASP 6.6.1, with our own scripts for the search, the relaxations and the size correction", "known_error": "As it's run here, against 9 measured levels of interstitials (all in Si or Ge), this method was 0.23 eV off on average, or 20% of the gap (54% at worst), and mostly too high, where guessing mid-gap is 26% off. Any that it didn't find in the gap (2) count as at its edge. That missed our pass mark, since it lacked over a fifth of the levels. It gave no value for 1 more. For impurities of all sorts it missed our pass mark in Ge, since it lacked over a fifth of the levels and it often mistook the change from one guest to another: 30 levels were 23% of the gap off on average, and mostly too high. The tests of the method as it's run here weren't blind: the calculation, and our rules for which values count, were refined after results on those cases had been seen, though nothing was fitted to them."}, "values": {"host_band_gap_eV": 0.56, "stable_charges": [2, 1, 0], "further_charges_may_be_stable": true, "transition_levels": [{"charges": "+2/+1", "above_valence_band_eV": 0.13, "below_conduction_band_eV": 0.43}, {"charges": "+1/0", "above_valence_band_eV": null, "below_conduction_band_eV": null}]}}}, "agreement": "The functionals r²SCAN+rVV10, HSE06 and DD-RSH-CAM agree that this defect can turn positive (a donor level), but not on its charges: in r²SCAN+rVV10 and HSE06 it is stable at a charge of +1 and 0; in DD-RSH-CAM at +2, +1 and 0. A level counts here however deep it is, and needn't dope the crystal. Further charges may be stable in each. No level has a value in two of them. Levels that aren't settled in r²SCAN+rVV10, HSE06 and DD-RSH-CAM are left out of this comparison, and may differ more. These results aren't independent: the hybrids start from r²SCAN+rVV10's structures and spins, or from each other's, and try no other charge, and r²SCAN+rVV10 takes HSE06's band edges. At a charge of +1 the two hybrids ended in different structures. Each tried the other's only where its notes say so, and no value of r²SCAN+rVV10's comes from either. At a charge of +2 their spins differ, with a net moment of 1 μB in r²SCAN+rVV10, 1 μB in HSE06 and 3 μB in DD-RSH-CAM.", "formation_energy_from_the_elements_in_mid_gap": {"about": "The guest comes from its element at 0 K, and any atom that it replaces returns to its own, so no compound limits their chemical potentials. The Fermi level is in the middle of HSE06's gap, and each method has its own lowest charge there. The elements have r²SCAN's structures and magnetic orders in each method, but for weak moments and moves worth under 0.05 eV, and any change that r²SCAN found in a larger supercell is added in each. Unless it's noted otherwise, the r²SCAN and rev-vdW-DF2 values are VASP's, shifted by our DFT code's difference from it on single points in r²SCAN. The HSE06 value comes from the same code and supercells as its levels, with no dispersion forces. The rev-vdW-DF2 value comes from single points in VASP on r²SCAN's structures and spins, at each charge within 0.5 eV of the lowest in r²SCAN. HSE06's and rev-vdW-DF2's formation energies haven't been checked against measurements.", "r²SCAN+rVV10": {"program": "VASP, shifted towards our DFT code", "charge": 1, "energy_eV": 2.18}, "HSE06": {"no_value": "It isn't settled in this method."}, "rev-vdW-DF2": {"program": "VASP, shifted towards our DFT code", "charge": 1, "energy_eV": 2.7}, "agreement": {"on_the_sign": "they agree", "spread_eV": 0.52, "spread_as_percent_of_the_mean_size": 21}}, "explaining_quantities": {"about": "These are for the first supercell, and the charges that came out stable, except those whose energy is only an estimate. Each functional relaxes from the last one's structure, and stops once it's predicted to gain under 8 meV more (16 in r²SCAN, after its first step), so distances may be a few hundredths of an Å off its own minimum, or still the last one's. One k-point can split bonds that should be equal, by as much as 6% for a soft centre in a narrow gap, and so a splitting of that size doesn't show a real distortion. A guest's move off its site may be false too. Orbitals are Kohn–Sham ones at the supercell's one k-point, which misses the band edges, and count from that functional's own valence-band top with no correction for the cell's charge, so they aren't transition levels. The nearest atoms needn't all be bonded.", "host_band_edges_on_r²SCAN+rVV10's_structure_with_the_mean_potentials_aligned": {"r²SCAN+rVV10": {"valence_band_top_eV": 0.0, "conduction_band_bottom_eV": 0.03}, "HSE06": {"valence_band_top_eV": -0.16, "conduction_band_bottom_eV": 0.11}}, "host_static_permittivity_in_r²SCAN_principal_values": [12.6, 22.2, 22.2], "r²SCAN+rVV10": {"moments_and_shares": "within VASP's atomic spheres", "by_charge": {"+1": {"nearest_atoms_Å": {"O": [2.0], "Sn": [2.44, 2.47, 2.5]}, "largest_move_of_a_host_atom_Å": 0.48, "the_cell's_moment_μB": 2, "moment_on_the_guest_μB": 1.59, "highest_filled_orbital": {"eV": -0.15, "percent_on_the_guest": 11}, "lowest_empty_orbital": {"eV": 0.81, "percent_on_the_guest": 60}}}}, "HSE06": {"moments_and_shares": "Hirshfeld's and Voronoi's, in our DFT code", "by_charge": {"+1": {"is_settled": false, "nearest_atoms_Å": {"O": [2.04], "Sn": [2.47, 2.49, 2.51, 2.54]}, "largest_move_of_a_host_atom_Å": 0.46, "the_cell's_moment_μB": 2, "moment_on_the_guest_μB": 1.73, "highest_filled_orbital": {"eV": -0.24, "percent_on_the_guest": 5}, "lowest_empty_orbital": {"eV": 1.42, "percent_on_the_guest": 4}}}}, "DD-RSH-CAM": {"moments_and_shares": "Hirshfeld's and Voronoi's, in our DFT code", "by_charge": {"+2": {"nearest_atoms_Å": {"O": [1.97], "Sn": [2.55, 2.58, 2.62]}, "largest_move_of_a_host_atom_Å": 0.48, "the_cell's_moment_μB": 3, "moment_on_the_guest_μB": 2.69, "highest_filled_orbital": {"eV": -0.38, "percent_on_the_guest": 2}, "lowest_empty_orbital": {"eV": 1.54, "percent_on_the_guest": 6}}, "+1": {"nearest_atoms_Å": {"O": [2.33, 2.57], "Sn": [2.51, 2.52, 2.52, 2.53]}, "largest_move_of_a_host_atom_Å": 0.3, "the_cell's_moment_μB": 2, "moment_on_the_guest_μB": 1.94, "highest_filled_orbital": {"eV": -0.26, "percent_on_the_guest": 2}, "lowest_empty_orbital": {"eV": 1.63, "percent_on_the_guest": 5}}}}}, "structure": {"host": {"relaxed_in": "r²SCAN+rVV10", "relaxed_by": "our DFT code", "origin_choice": 2, "cell": {"a": 3.795, "c": 4.767}, "sites": [["Sn", "2c", 0.25, 0.25, 0.2403], ["O", "2a", 0.75, 0.25, 0]], "starting_structure": "a measured one from the Crystallography Open Database"}, "defect_in_r²SCAN+rVV10": {"supercell_vectors_Å": [[7.589, -3.795, 4.767], [3.795, 7.589, -4.767], [-3.795, 7.589, 4.767]], "the_16_nearest_atoms_from_the_guest_by_charge_Å": {"+1": [["O", 0.09, -0.06, -2.0], ["Sn", -2.25, -0.04, -0.95], ["Sn", 2.25, -0.06, -1.02], ["Sn", -0.03, 1.69, 1.84], ["Sn", -0.03, -1.74, 1.81], ["O", -0.05, -0.02, 3.22], ["O", -1.96, 1.77, -2.11], ["O", -2.01, -1.87, -2.1], ["O", 2.05, 1.83, -2.11], ["O", 2.03, -1.96, -2.09], ["Sn", 0.01, 1.78, -3.18], ["Sn", 0.01, -1.9, -3.17], ["O", 1.88, -1.82, 2.82], ["O", 1.93, 1.79, 2.82], ["O", -1.97, 1.85, 2.86], ["O", -1.95, -1.93, 2.83]]}}}, "notes": {"on all the methods": ["Charges from +3 to −1 were calculated, in a supercell of 48 atoms whose images lie 9.7 Å apart. There, at one mean-value k-point, away from Γ, VASP relaxed 68 defect structures with PBEsol, and then, with r²SCAN+rVV10, the best at each charge that the defect held. A relaxation stops, often at its first step in the second functional, once it is predicted to gain under 4 meV more in the first or 8 meV in the second (16 after its first step), and that gain is counted. One that runs out of steps may have up to 50 meV left. The size correction (after Kumagai and Oba) uses a static permittivity of 13 to 22 by axis. That permittivity may not be converged. Of the structures in PBEsol, 36 began from random places, at charges of +2, +1 and 0, and seven of these came to no usable end. Where PBEsol left other forms near the best there, the lowest few were relaxed in r²SCAN+rVV10 too. Last, four in PBEsol began from the best structure of a nearby charge. That stage found no clearly lower state that is counted. Since the first supercell's size can decide between close structures, two more of them, at a charge of +1, were relaxed in r²SCAN+rVV10 in a larger one too. No clearly lower state came of that.", "Only its likeliest places and some random ones were calculated, so a lower one may have been missed.", "A guest that takes a host atom's site, and leaves that atom between the others, can count as this defect too, but the search often misses such forms. The values aren't compared with those of the two as separate defects, which may cost less.", "Only the nearest neighbours are listed, so longer bonds may be left out.", "Every value leaves out spin–orbit coupling.", "The host was relaxed with its symmetry kept. On a coarser k-mesh that both codes took, VASP's gap with the supercell's PAW files differs from our DFT code's in HSE06 by +0.017 eV (+6.2%), and in DD-RSH-CAM by +0.030 eV (+8.4%).", "DD-RSH-CAM's share of exact exchange comes from the electronic permittivity in r²SCAN, and wasn't made self-consistent. Fitted to the screening in the random-phase approximation on r²SCAN's bands, its inverse range is 1.30 Å⁻¹.", "The search can still miss a lower structure. In 91 settled defects of a random sample, twelve further random starting structures at each charge that they held lowered the least energy at some Fermi level by over 0.1 eV in 11, in r²SCAN's first supercell. The median of those falls was 0.4 eV (17% of the gap), and the largest 1.9 eV. Counting unstable charges too, 27 of 424 states fell by over 0.1 eV. This record's values include no such further random structures.", "To scale any error here, 0.1 eV is 37% of this crystal's gap in HSE06. The tests and other runs of ours that the methods' notes cite mostly used earlier builds of the programs."], "on r²SCAN+rVV10": ["Aligned by the mean electrostatic potential, HSE06's valence-band top lies 0.16 eV below r²SCAN+rVV10's, and its conduction-band bottom 0.08 eV above r²SCAN+rVV10's, whose gap is 0.03 eV with the supercell's settings. Since its bands meet or nearly do, r²SCAN+rVV10's edges needn't be the same states as HSE06's, so whatever rests on them is rough. Unless it is said below, a deep level stays put while those edges move, so its depth changes by that edge's shift.", "With r²SCAN+rVV10, VASP also relaxed the states that are stable or nearly so in a larger supercell, of 100 atoms whose images lie 12.3 Å apart, and corrected them likewise. That changed their energies by +0.07 eV at +1. In that cell they and the perfect crystal were last relaxed with four k-points in place of one, which by itself changed their energies by up to 0.03 eV. The results include those changes, while the structures are the first cell's. Any other charge takes the change of the nearest one that was repeated. Counting from the valence-band top, the first cell alone gave (+1/0) not settled.", "The level (+1/0) isn't given: a further electron may well be held like the one before it, but this method can't show how deeply. It isn't known whether the defect can turn negative.", "At a charge of +1, with two unpaired electrons and 83% of the atoms' spin on one Co, it has 1 O at 2.00 Å.", "Where Co has a partly filled d or f shell, its levels are less sure, since r²SCAN misplaces such a shell.", "These further numbers aren't settled. By r²SCAN+rVV10's own states, at +3, +2, +1, 0 and −1, (+1/0) lies 0.33 eV inside the conduction band.", "These numbers aren't settled, and are only for information. With the Fermi level at the valence-band top, the formation energy came out at 3.25 eV at a charge of +3 and 2.31 eV or less at 0. A bound isn't a run's energy, but that of the next charge with a weakly bound carrier added.", "With the Fermi level at the valence-band top, the formation energy is 3.74 eV at a charge of −1. By these runs that charge is never stable, and in a larger cell the defect may not keep it.", "At a charge of +2, where it isn't stable, the last carriers may be the band's own, which only so small a cell holds near the defect.", "The chemical potentials rest on energies at 0 K in r²SCAN+rVV10, by our DFT code, of the elements, the host and any competing phases, each relaxed within its symmetry and searched for lower magnetic states in small cells. Those phases were picked from lists of known and predicted crystals by earlier calculations and learned potentials' estimates, so one may have been missed. Unmeasured cells that seem to be only the host with a little of the guest weren't counted."], "on HSE06": ["Our DFT code then relaxed the perfect cell and eight of the defect's structures in HSE06, on the same lattice but without dispersion forces. The perfect cell's atoms moved by up to 0.01 Å, which gained 0.05 eV, and the defect's structures were given the same moves beforehand. The valence-band top and the gap of 0.33 eV are HSE06's by our DFT code for the crystal's own cell, whose atoms were relaxed likewise, but on a k-mesh and with its symmetry kept. That widened the gap by 0.06 eV.", "At each structure's end our DFT code searched for a lower electronic state, with the net spin free. The atoms were held in that search, so it can miss a state that is lower only once they have moved. At a charge of +3 it found a state 0.16 eV lower, with a net moment of 2.0 μB, which isn't counted, since a carrier is in a band or a wide orbital there, which gains too much by exchange with itself in so small a cell.", "At a charge of +2 the defect was also relaxed from the structure and spin that it has in DD-RSH-CAM, which gave no clearly lower state that it holds tightly. At a charge of +1 the defect was also relaxed from the structure and spin that it has in DD-RSH-CAM, which gave no clearly lower state that it holds tightly.", "With r²SCAN+rVV10, VASP also relaxed the states that are stable or nearly so in a larger supercell, of 100 atoms whose images lie 12.3 Å apart, and corrected them likewise. That changed their energies by +0.07 eV at +1. In that cell they and the perfect crystal were last relaxed with four k-points in place of one, which by itself changed their energies by up to 0.03 eV. HSE06 wasn't run in that cell, and its energies at those charges are given the same changes. Any other charge takes the change of the nearest one that was repeated.", "As the Fermi level rises through the gap, the defect's charge goes from +1 to 0. (+1/0) isn't settled: at a charge of 0, a further electron may well be held like the one before it, but this method can't show by how much. It isn't known whether the defect can turn negative.", "Counting from the valence-band top, the study from r²SCAN+rVV10's energies, in HSE06's gap of 0.27 eV on r²SCAN's structure, has (+1/0) not settled.", "At a charge of +1, with two unpaired electrons and 85% of the atoms' spin on one Co, it has 1 O at 2.04 Å and 1 Sn at 2.47 Å.", "The defect's own relaxation in HSE06 gained 0.02 eV at +3, 0.02 eV at +2, 0.02 eV at +1, 0.04 eV at 0 and 0.03 eV at −1.", "Where Co has a partly filled d or f shell, its levels are less sure, since its starting structures and spins come from semilocal functionals, and a hybrid too can misplace such a shell.", "These further numbers aren't settled. By HSE06's own states, at +3, +2, +1, 0 and −1, (+1/0) lies 0.70 eV inside the conduction band."], "on DD-RSH-CAM": ["Our DFT code then relaxed the perfect cell and seven of the defect's structures in DD-RSH-CAM, on the same lattice but without dispersion forces. The perfect cell's atoms moved by up to 0.03 Å, which gained 0.26 eV, and the defect's structures were given the same moves beforehand. The valence-band top and the gap of 0.56 eV are DD-RSH-CAM's by our DFT code for the crystal's own cell, whose atoms were relaxed likewise, but on a k-mesh and with its symmetry kept. That widened the gap by 0.20 eV. DD-RSH-CAM's share of exact exchange falls from 100% at short range to 13% at long range, which is the inverse of the crystal's electronic permittivity, and is half way between at 0.4 Å.", "At each structure's end our DFT code searched for a lower electronic state, with the net spin free. The atoms were held in that search, so it can miss a state that is lower only once they have moved. At a charge of +3 it found a state 1.77 eV lower, with a net moment of 2.0 μB, which isn't counted, since a carrier is in a band or a wide orbital there, which gains too much by exchange with itself in so small a cell. At a charge of +2 the state that counts is that search's, with three unpaired electrons, and lies 0.46 eV below the state with one unpaired electron from which the search began, which is part of its gain on relaxing.", "At a charge of +1 the defect was also relaxed from the structure and spin that it has in HSE06, which gave no clearly lower state that it holds tightly.", "With r²SCAN+rVV10, VASP also relaxed the states that are stable or nearly so in a larger supercell, of 100 atoms whose images lie 12.3 Å apart, and corrected them likewise. That changed their energies by +0.07 eV at +1. In that cell they and the perfect crystal were last relaxed with four k-points in place of one, which by itself changed their energies by up to 0.03 eV. DD-RSH-CAM wasn't run in that cell, and its energies at those charges are given the same changes. Any other charge takes the change of the nearest one that was repeated.", "As the Fermi level rises through the gap, the defect's charge goes from +2 to +1, then 0. (+2/+1) lies 0.13 eV above the valence-band top and 0.43 eV below the conduction-band bottom. (+1/0) isn't settled: at a charge of 0, a further electron may well be held like the one before it, but this method can't show by how much. It isn't known whether the defect can turn negative.", "Counting from the valence-band top, the study from r²SCAN+rVV10's energies, in HSE06's gap of 0.3 eV, has (+1/0) not settled.", "At a charge of +2, with three unpaired electrons and 90% of the atoms' spin on one Co, it has 1 O at 1.97 Å. At a charge of +1, with two unpaired electrons and 96% of the atoms' spin on one Co, it has 2 O at 2.33 to 2.57 Å and 4 Sn at 2.52 Å.", "In DD-RSH-CAM some of the charge is in a band at a charge of 0 and −1, so those are left out.", "The defect's own relaxation in DD-RSH-CAM gained 0.02 eV at +3, 0.72 eV at +2 and 0.23 eV at +1.", "Where Co has a partly filled d or f shell, its levels are less sure, since its starting structures and spins come from semilocal functionals, and a hybrid too can misplace such a shell. That near the valence-band top, and at so high a charge, (+2/+1) may not lie in the gap at all, given the error of the correction for the cell's size.", "These further numbers aren't settled. A state at a charge of 0 isn't counted, since some of the charge is in a band. If it is counted, then by DD-RSH-CAM's own states, at +3, +2, +1, 0 and −1, (+1/0) lies 0.72 eV inside the conduction band. The energy of so spread an electron depends on the cell. At its one k-point, the perfect crystal's lowest empty level lies 1.17 eV above the conduction-band bottom, and the electron gains up to 0.26 eV by exchange with itself.", "In our tests on oxides of Zn, Cd or main-group metals, DD-RSH-CAM's gap was usually wider than the measured one, in nine of them by 0.7 eV on average. So this gap may be too wide, and levels may lie nearer one edge or both than is given."]}, "run_times": ["HSE06 single point, with a search for lower states, in our DFT code (48 atoms): 15 s on one H200.", "HSE06 relaxation, with a search for lower states, in our DFT code (48 atoms): 11 s on one H100.", "HSE06 band edges of the host in our DFT code (4 atoms): 5 s on 16 vCPUs (AMD EPYC).", "HSE06 relaxation of the host's own cell in our DFT code (4 atoms): 30 s on 8 vCPUs (Intel Xeon).", "HSE06 band edges of the host in our DFT code (4 atoms): 15 s on 8 vCPUs (AMD EPYC).", "HSE06 relaxation, with a search for lower states, in our DFT code, 8 runs (49 atoms): 777 to 2,744 s each on 8 vCPUs (AMD EPYC, Intel Xeon).", "DD-RSH-CAM single point, with a search for lower states, in our DFT code (48 atoms): 27 s on one H200.", "DD-RSH-CAM relaxation, with a search for lower states, in our DFT code (48 atoms): 12 s on one H200.", "DD-RSH-CAM band edges of the host in our DFT code (4 atoms): 12 s on 16 vCPUs (AMD EPYC).", "DD-RSH-CAM relaxation of the host's own cell in our DFT code (4 atoms): 20 s on 8 vCPUs (AMD EPYC).", "DD-RSH-CAM band edges of the host in our DFT code (4 atoms): 45 s on 8 vCPUs (Intel Xeon).", "DD-RSH-CAM relaxation, with a search for lower states, in our DFT code, 8 runs (48 to 49 atoms): 468 to 8,899 s each on 8 vCPUs (AMD EPYC, Intel Xeon).", "HSE06 single point of a reference in our DFT code (2 atoms): 372 s on 8 vCPUs (AMD EPYC).", "r²SCAN+rVV10 single point, with a search for lower states, in our DFT code, 2 runs (48 to 49 atoms): 29 to 70 s each on 8 vCPUs (AMD EPYC).", "r²SCAN+rVV10 single point of a reference in our DFT code (2 atoms): 51 s on 8 vCPUs (Intel Xeon)."]}